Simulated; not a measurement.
{"formula": "SrBiVO5", "space_group": "P-1", "property": "phonon spectrum", "method": {"name": "harmonic phonons by finite displacements in r²SCAN", "program": "The DFT code for the forces and phonopy 4.13 for the interpolation, with our own scripts for the force constants and sums", "known_error": "In our tests of r²SCAN on insulators without moments, the highest optical frequency at Γ, without any longitudinal shift, was typically 1.3% from the measured one (91 crystals) and the entropy at 298 K 1.2% (62), with nine in ten within about 6 and 4%, but one soft polar mode was 30% too low."}, "notes": ["The force constants are from frozen waves at 8 distinct wavevectors, on a superlattice that is at least 11 Å across.", "The LO–TO splitting is from Born charges and ε∞ found by perturbation theory with r²SCAN.", "The optical frequencies at Γ are without the shift of the longitudinal modes.", "The sums over the modes are given whether or not the crystal survives to each temperature, and leave out anharmonicity and thermal expansion.", "An instability between the calculated wavevectors could be missed, as could a weak one to a uniform strain.", "The Debye temperature is that of a Debye spectrum with the same mean frequency, and can lie far from the usual one, which rests on the sound waves.", "Wavevectors q are in the reciprocal axes of the conventional cell.", "The vibrations are calculated without spin–orbit coupling, which can shift them with such heavy atoms."], "caution": "Some of these results are doubtful; see the notes after them.", "structure": {"cell": {"a": 5.826, "b": 7.067, "c": 7.164, "alpha": 105.28, "beta": 111.26, "gamma": 99.52}, "sites": [["Sr", "2i", 0.1853, 0.1131, 0.326], ["Bi", "2i", 0.4112, 0.7475, 0.9697], ["V", "2i", 0.1801, 0.6568, 0.3711], ["O", "2i", 0.0464, 0.4059, 0.2026], ["O", "2i", 0.0482, 0.2255, 0.6301], ["O", "2i", 0.2596, 0.9976, 0.9698], ["O", "2i", 0.3714, 0.6718, 0.6255], ["O", "2i", 0.3863, 0.8029, 0.3047]], "relaxed_in": "r²SCAN", "starting_structure": "a calculated one from the Open Quantum Materials Database"}, "values": {"has_imaginary_modes": false, "highest_frequency_cm-1": 917, "optical_frequencies_at_gamma_cm-1": [72, 79, 88, 94, 103, 111, 115, 122, 134, 137, 138, 149, 164, 165, 172, 179, 183, 200, 203, 210, 212, 267, 276, 314, 327, 342, 347, 364, 368, 376, 396, 406, 416, 424, 455, 509, 554, 737, 742, 795, 824, 827, 835, 874, 885], "highest_longitudinal_frequency_at_gamma_cm-1": 917, "frequencies_at_zone_boundary_cm-1": {"q = (0, 1/2, 1/2)": [29, 64, 70, 78, 79, 89, 91, 99, 110, 116, 123, 143, 145, 159, 166, 167, 170, 177, 188, 189, 198, 205, 238, 247, 258, 303, 319, 333, 339, 342, 363, 363, 390, 395, 404, 407, 418, 455, 524, 551, 768, 768, 800, 830, 857, 857, 882, 888], "q = (0, 1/2, 0)": [32, 50, 65, 69, 70, 89, 90, 107, 109, 113, 132, 139, 146, 154, 155, 155, 162, 171, 183, 185, 188, 199, 206, 229, 273, 284, 318, 335, 340, 343, 358, 361, 387, 404, 412, 423, 425, 452, 549, 572, 737, 746, 791, 824, 837, 865, 877, 915], "q = (1/2, 0, 0)": [40, 56, 63, 65, 71, 80, 85, 96, 106, 116, 118, 129, 144, 144, 159, 161, 170, 179, 179, 195, 201, 207, 208, 225, 269, 295, 316, 327, 345, 350, 367, 368, 382, 386, 410, 429, 457, 458, 523, 538, 737, 742, 800, 819, 849, 855, 894, 900], "q = (0, 0, 1/2)": [46, 46, 61, 72, 81, 89, 93, 94, 102, 110, 126, 130, 143, 149, 158, 166, 173, 175, 188, 192, 198, 206, 252, 254, 266, 310, 327, 330, 339, 343, 359, 362, 373, 382, 404, 414, 450, 452, 512, 553, 759, 770, 797, 817, 851, 871, 888, 897], "q = (1/2, 0, 1/2)": [50, 55, 63, 73, 78, 82, 87, 103, 106, 118, 129, 133, 134, 152, 164, 174, 175, 182, 191, 200, 203, 207, 241, 248, 264, 307, 316, 325, 346, 347, 362, 371, 388, 392, 397, 398, 454, 458, 519, 537, 772, 781, 815, 820, 830, 836, 890, 896], "q = (1/2, 1/2, 0)": [51, 58, 65, 77, 79, 89, 90, 97, 115, 115, 122, 134, 148, 149, 155, 158, 171, 179, 186, 189, 208, 210, 214, 220, 269, 273, 327, 328, 340, 350, 356, 370, 370, 395, 402, 421, 449, 459, 526, 536, 739, 743, 806, 820, 841, 849, 883, 908], "q = (1/2, 1/2, 1/2)": [57, 65, 66, 77, 82, 92, 101, 103, 108, 111, 134, 135, 148, 154, 160, 168, 170, 178, 186, 198, 199, 216, 250, 259, 264, 307, 318, 326, 339, 351, 356, 368, 374, 386, 394, 400, 445, 458, 532, 539, 767, 784, 809, 825, 830, 836, 882, 906]}, "dispersion_cm-1": {"(ζ, 0, 0)": {"ζ = 0": [0, 0, 0, 72, 79, 89, 94, 104, 111, 119, 122, 134, 137, 138, 151, 164, 169, 172, 183, 194, 203, 209, 212, 232, 267, 276, 326, 327, 342, 347, 368, 368, 381, 396, 408, 424, 455, 457, 516, 554, 738, 742, 795, 827, 835, 869, 885, 905], "ζ = 1/4*": [14, 31, 52, 69, 82, 84, 88, 100, 101, 119, 125, 129, 135, 147, 153, 163, 170, 176, 187, 190, 196, 202, 215, 231, 271, 283, 320, 331, 341, 355, 361, 371, 382, 389, 405, 425, 454, 464, 518, 548, 736, 743, 797, 823, 841, 862, 890, 903], "ζ = 1/2": [40, 56, 63, 65, 71, 80, 85, 96, 106, 116, 118, 129, 144, 144, 159, 161, 170, 179, 179, 195, 201, 207, 208, 225, 269, 295, 316, 327, 345, 350, 367, 368, 382, 386, 410, 429, 457, 458, 523, 538, 737, 742, 800, 819, 849, 855, 894, 900]}, "(0, ζ, 0)": {"ζ = 0": [0, 0, 0, 72, 79, 90, 94, 103, 111, 116, 122, 134, 138, 140, 149, 164, 167, 172, 183, 199, 203, 209, 212, 228, 267, 276, 323, 327, 342, 347, 368, 369, 377, 396, 406, 424, 424, 455, 554, 578, 741, 742, 795, 824, 835, 860, 885, 911], "ζ = 1/4*": [18, 30, 45, 70, 77, 84, 92, 105, 109, 114, 128, 136, 142, 150, 151, 161, 165, 174, 181, 188, 192, 207, 213, 232, 272, 275, 321, 330, 341, 346, 363, 364, 381, 399, 410, 417, 432, 453, 551, 575, 738, 745, 793, 825, 835, 862, 881, 913], "ζ = 1/2": [32, 50, 65, 69, 70, 89, 90, 107, 109, 113, 132, 139, 146, 154, 155, 155, 162, 171, 183, 185, 188, 199, 206, 229, 273, 284, 318, 335, 340, 343, 358, 361, 387, 404, 412, 423, 425, 452, 549, 572, 737, 746, 791, 824, 837, 865, 877, 915]}, "(0, 0, ζ)": {"ζ = 0": [0, 0, 0, 72, 79, 88, 94, 103, 111, 115, 122, 134, 138, 140, 160, 164, 167, 172, 183, 198, 202, 203, 212, 241, 276, 297, 314, 327, 342, 347, 368, 374, 376, 396, 406, 424, 430, 455, 515, 554, 742, 777, 795, 826, 835, 870, 885, 907], "ζ = 1/4*": [22, 35, 47, 69, 80, 87, 94, 102, 110, 112, 124, 129, 139, 147, 155, 167, 170, 177, 184, 196, 201, 205, 228, 251, 266, 306, 320, 328, 341, 349, 362, 368, 376, 388, 409, 412, 442, 454, 514, 554, 747, 785, 788, 822, 841, 871, 885, 905], "ζ = 1/2": [46, 46, 61, 72, 81, 89, 93, 94, 102, 110, 126, 130, 143, 149, 158, 166, 173, 175, 188, 192, 198, 206, 252, 254, 266, 310, 327, 330, 339, 343, 359, 362, 373, 382, 404, 414, 450, 452, 512, 553, 759, 770, 797, 817, 851, 871, 888, 897]}}, "density_of_states": {"bin_width_cm-1": 50, "percent_of_modes": [2, 13, 12, 15, 7, 4, 8, 9, 6, 2, 3, 1, 0, 0, 1, 4, 5, 5, 1]}, "mean_frequency_cm-1": 335, "mean_frequency_by_element_cm-1": {"Sr": 132, "Bi": 107, "V": 420, "O": 404}, "debye_temperature_of_the_mean_frequency_K": 643, "widest_gap_cm-1": 158, "branch_groups": [{"branches": 38, "range_cm-1": [0, 465], "kinetic_energy_percent": {"O": 58, "Sr": 16, "Bi": 16, "V": 10}}, {"branches": 2, "range_cm-1": [507, 578], "kinetic_energy_percent": {"O": 94}}, {"branches": 8, "range_cm-1": [736, 917], "kinetic_energy_percent": {"O": 74, "V": 26}}], "zero_point_energy_meV_per_atom": 62.3, "vibrational_free_energy_meV_per_atom": {"50 K": 62, "100 K": 59, "200 K": 46, "298 K": 25, "600 K": -75, "1000 K": -265}, "vibrational_entropy_J_per_K_mol_atoms": {"50 K": 2.6, "100 K": 7.7, "200 K": 16.9, "298 K": 24.1, "600 K": 39.1, "1000 K": 51.2}, "isochoric_heat_capacity_J_per_K_mol_atoms": {"50 K": 4.7, "100 K": 10.2, "200 K": 16.4, "298 K": 19.5, "600 K": 23.1, "1000 K": 24.2}, "isochoric_specific_heat_at_298_K_J_per_g_K": 0.365, "mean_on_site_force_constant_N_per_m": {"Sr": 106, "Bi": 225, "V": 807, "O": 209}, "rms_displacement_along_one_axis_at_298_K_Å": null, "rms_displacement_along_one_axis_at_0_K_Å": null, "rms_displacement_by_axis_at_298_K_Å": null}, "ground_state": {"method": "r²SCAN", "program": "dft", "energy_above_hull_meV_per_atom": 0, "magnetic_order": "none"}, "notes_on_the_results": {"notes": ["No mode is imaginary at the wavevectors that were calculated. Between them the interpolation dips to 9i cm⁻¹ in a few modes, which is probably its own error. Calculated directly at q = (1/8, 0, 0), where it gave 8i, the lowest mode is 12 cm⁻¹.", "The zone's boundary is listed only where a wave doubles the cell. The softest mode there has 57% of its kinetic energy on Bi, 17% on O and 16% on Sr.", "The displacements are unsettled and may be far off, and the sums at 50 to 200 K are less sure than the rest, since they rest on the longest waves, which the interpolation makes too soft.", "The dispersion's lines are in the reciprocal axes of the conventional cell, and run from Γ up to the wave that doubles the primitive cell. A point with * is interpolated, which is least sure for the lowest branches, and can make a real mode imaginary. At ζ = 0 the longitudinal modes have their shift for that direction. Here the interpolation may well make the lowest modes too soft.", "The remaining notes are on the crystal's structure and ground state.", "Without spin–orbit coupling, a wide gap in r²SCAN of an oxide of Bi is typically within about 10% of the measured edge of absorption."]}, "run_times": {"this_property": ["r²SCAN single point, 242 runs: from 9 s (16 atoms, 96 k-points) to 4.8 min (128 atoms, 16 k-points) on 16 vCPUs, summing to 2.8 h.", "r²SCAN DFPT permittivity and Born charges with their ground state (16 atoms, 36 k-points, further k-points of its own for the field's response): 15 s on 16 vCPUs (AMD EPYC).", "phonopy, phonon spectrum and thermal properties from given force constants (16 atoms): 9 s on 4 vCPUs (AMD EPYC).", "phonopy, phonon density of states from given force constants (16 atoms): 4 s on 4 vCPUs (AMD EPYC).", "phonopy, phonon dispersion from given force constants (16 atoms): 2 s on 4 vCPUs (AMD EPYC).", "Together these used 45 vCPU-hours."]}}